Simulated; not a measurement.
{"formula": "RbAgSeCl6", "space_group": "P312", "property": "effective masses", "method": {"name": "r²SCAN+rVV10 without spin–orbit coupling or phonons, as the bare bands' conductivity masses, averaged over each edge's carriers at 300 K", "program": "The DFT code and BoltzTraP2 26.3.1"}, "notes": ["A carrier's mass is the harmonic mean over directions.", "The distance to the next band is the least at one k-point, among the states within 0.1 eV of the edge.", "Coordinates of k are in the reciprocal axes of the conventional cell.", "The remaining notes are on the crystal's structure and ground state.", "r²SCAN+rVV10 puts Cu's and Ag's filled d levels too high, so such a compound's gap is typically 1 to 2 eV too narrow, and can close."], "caution": "Some of these results are doubtful; see the notes after them.", "structure": {"cell": {"a": 6.798, "c": 6.816}, "sites": [["Rb", "1a", 0, 0, 0], ["Ag", "1d", "1/3", "2/3", 0.5], ["Se", "1f", "2/3", "1/3", 0.5], ["Cl", "6l", 0.3873, 0.0331, 0.7063]], "relaxed_in": "r²SCAN+rVV10", "starting_structure": "a calculated one from the Alexandria database"}, "values": {"electron_mass_mₑ": 3.6, "electron_masses_by_direction_mₑ": {"in the ab plane": 5.3, "along c": 2.2}, "electron_density_of_states_mass_mₑ": 6.4, "effective_density_of_conduction_states_at_300_K_per_cm3": 4.1e+20, "conduction_bottom_at": "near k = (0.34, 0.33, 0.26)", "distance_to_the_next_conduction_band_eV": 0.06, "hole_mass_mₑ": 14, "hole_masses_by_direction_mₑ": {"in the ab plane": 11, "along c": 30}, "hole_density_of_states_mass_mₑ": 15, "effective_density_of_valence_states_at_300_K_per_cm3": 1.5e+21, "valence_top_at": "near k = (0, 0, 0.36)", "distance_to_the_next_valence_band_eV": 0.0}, "ground_state": {"method": "r²SCAN+rVV10", "program": "dft", "energy_above_hull_meV_per_atom": 84, "magnetic_order": "none"}, "notes_on_the_results": {"notes": ["The remaining notes are on the crystal's structure and ground state.", "The crystal's relaxation began in space group C2 with 9 atoms in the primitive cell, and ended within 0.03 Å of the higher symmetry of space group P312."], "on_the_method": {"known_error": "We have no test on bands as narrow as its electrons' and holes', whose masses depend strongly on the functional, and whose real carriers often hop as small polarons."}}, "run_times": {"this_property": ["r²SCAN+rVV10 single point with band energies, 5 runs (9 atoms, 36 k-points): from 6 s (bands at 63 k-points) to 23 s (bands at 320 k-points) on 16 vCPUs (Intel Xeon), summing to 72 s.", "r²SCAN+rVV10 single point with band energies (9 atoms, 36 k-points, bands at 2 k-points): 10 s on 4 vCPUs (Intel Xeon).", "BoltzTraP2, band interpolation and Boltzmann transport (9 atoms, 5 bands, 578 irreducible k-points): 7 s on 4 vCPUs (AMD EPYC).", "Together these used 20 vCPU-minutes."]}}